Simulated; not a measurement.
{"formula": "Cs3BaMn2F9", "space_group": "P-3m1", "property": "altermagnetism and spin splitting", "method": {"name": "r²SCAN+U (U = 1.7 eV on Mn)", "program": "dft", "known_error": "Its classing of a given order agreed with a second analysis for all 137 antiferromagnets in our tests, so it is as sure as the calculated order and structure."}, "notes": ["The remaining notes are on the crystal's structure and ground state.", "In our tests on five chlorides and bromides, the gap in r²SCAN with a U was up to 1.5 eV too narrow. We have tested no fluoride, whose gap may be several eV too narrow.", "r²SCAN+U can choose the wrong magnetic order, or give one to a crystal that really has none."], "caution": "The crystal's structure or ground state is in some doubt; see the notes after the results.", "structure": {"cell": {"a": 6.388, "c": 7.986}, "sites": [["Cs", "1a", 0, 0, 0], ["Cs", "2d", "1/3", "2/3", 0.3169], ["Ba", "1b", 0, 0, 0.5], ["Mn", "2d", "1/3", "2/3", 0.8519], ["F", "3e", 0.5, 0, 0], ["F", "6i", 0.1807, 0.8193, 0.6946]], "relaxed_in": "r²SCAN+U (U = 1.7 eV on Mn)", "starting_structure": "a calculated one from the Alexandria database"}, "values": {"is_altermagnet": false, "largest_spin_moment_within_a_sphere_μB": 4.25}, "ground_state": {"method": "r²SCAN+U", "program": "dft", "energy_above_hull_meV_per_atom": 33, "magnetic_order": "antiferromagnetic"}, "notes_on_the_results": {"notes": ["In the calculated order, spins are opposed in all of the Mn–Mn pairs at 4.38 Å. The real crystal's pattern can be another.", "It isn't an altermagnet, since an inversion takes one spin's atoms to the other's, which makes the two spins' bands the same at every k-point. None of the orders that were searched is one.", "The remaining notes are on the crystal's structure and ground state.", "In rougher runs, whose k-points may differ, another magnetic order lies only 2.8 meV per Mn above the one that is given, and has a gap in r²SCAN+U that is about 0.4 eV narrower."]}}